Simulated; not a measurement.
{"material": "amorphous SiO₂/largely crystalline HfO₂ with an oxide layer of 75% B and 25% Sm", "family": "dipole layers between amorphous silica and largely crystalline hafnia", "design": {"dopant": "Sm", "codopant": "B", "share": 75}, "added_cations_1e14_per_cm2": {"B": 5.44, "Sm": 1.81}, "method": "Learned potentials made this structure. NEP89 quenched the two films, and PET-MAD relaxed them, and then, with every mass set to 25 u, melted the middle of the stack at 5000 K, held it at 3200 K for 4.5 ps, cooled it to 1400 K in 9 ps and then to 100 K, and relaxed it. r²SCAN in our DFT code at 500 eV (PAW, Γ point, dipole correction) then relaxed it for up to 12 steps, towards 0.12 eV/Å. Atoms tagged 0 stayed where the potentials put them, and those tagged 2 moved as one body. The undoped stacks' and crystalline oxides' values were calculated beforehand in our DFT code, with the same PAW files. A threshold shift is the vacuum step of a blank, which is the same stack with a layer of HfO₂, less this stack's. The learned potential is poor for open 4f shells, so it melted Y in place of Sm, and only the DFT relaxation tells the two apart. There Sm is trivalent, with its 4f electrons held in the core, so their levels are left out of the gap.", "check_against_measurements": "This method missed its check: for six elements, differences between mean shifts were 0.32 V off, where 0.25 was allowed and predicting no change gives 0.44. That supports a large change's direction, and not its size. The other quantities are unchecked. No measured shift was compared for B. No measured shift was compared for Sm.", "limits": "There is no silicon channel, gate metal or fixed charge, and the layer was put at the interface by hand. The potentials have no explicit long-range electrostatics. PET-MAD's energies favour large dipoles more than r²SCAN's do, so it probably exaggerates differences between layers. The slab's free faces can set its gap. The melt's height is fixed by an assumed volume for each oxide, which the added thickness mostly repeats.", "note": "This is one small glass. Its step scatters from glass to glass by 0.6 to 1.2 V, depending on the layer, so only the mean of many is a prediction. A state's shares are as our DFT code divides it among the atoms, and another division would give other shares.", "caution": "Some of these results are doubtful; see the notes after them.", "zero_of_the_shifts": "The blank only adds HfO₂ to HfO₂, which should shift nothing, yet its vacuum step lies 0.26 ± 0.05 V from that of the stack with no layer, for an unknown cause. So the zero of these shifts is unsure by about that much, and those from the blank were mostly more negative than the measured ones. This layer's mean shift is negative from the blank and positive from the stack with no layer, so the calculation doesn't show which way it moves a threshold.", "threshold_shift_of_all_cells_V": {"mean": -0.208, "standard_error": 0.078, "cells": 127, "mean_from_the_stack_with_no_layer": 0.052}, "r2SCAN": {"vacuum_step_hafnia_less_silica_eV": -1.508, "slab_gap_eV": 3.623, "highest_filled_state_shares": {"O": 0.94, "Si": 0.01, "Hf": 0.01, "Sm": 0.02, "B": 0.02}, "lowest_empty_state_shares": {"O": 0.4, "Si": 0.0, "Hf": 0.6, "Sm": 0.0, "B": 0.0}, "threshold_shift_V": -0.496, "largest_force_left_eV_per_angstrom": 0.109, "dopants": {"B": {"effective_coordination_number": 2.97, "oxygen_bond_angstrom": 1.367, "share_of_its_oxygens_on_Si": 0.39, "share_of_its_oxygens_on_Hf": 0.5}, "Sm": {"effective_coordination_number": 4.51, "oxygen_bond_angstrom": 2.242, "share_of_its_oxygens_on_Si": 0.0, "share_of_its_oxygens_on_Hf": 0.8}}, "Si_O_Si_bridges": 43, "oxygens_on_one_Si": 10, "O_O_bonds": 0}, "structure_from_the_learned_potentials": {"cell_angstrom": [10.5, 10.5, 30.0], "elements": "O O Si O Si Si Si O O O O Si O O O O O O O Si O Si O Si O Si Si O O Si O Si O O O O O Si O O Si O Si Si O O Si O O O O Si Si O O O Si O Si O O O O O O O O Si O Si Si O Hf O O Hf O Hf O O Hf O Hf O O O O O Hf Hf O O Hf O O O O Hf O O Hf O O O O O O O Hf Hf O O O O Hf O Hf O Hf Hf O O Hf Hf Hf O O Hf O O Hf O Hf O O O O Hf O Hf O O O O O O Sm O Sm O O B O B B O O O B O B O O B", "tags": "01110001101101101001010101101101101111000100010111111011000110001001110122111111122221211221121121211211112212212122222112221121222221112211212111111111111111111111", "positions_angstrom": [[1.367, 3.552, 9.488], [0.212, 4.045, 11.764], [6.862, 4.898, 9.999], [4.36, 4.254, 11.958], [2.68, 0.043, 7.692], [1.785, 3.06, 7.991], [7.221, 2.867, 6.376], [2.382, 0.062, 11.668], [8.685, 8.268, 11.21], [1.906, 1.447, 7.924], [6.148, 8.648, 11.593], [4.76, 8.323, 12.325], [5.672, 4.278, 9.08], [6.739, 2.82, 16.477], [4.777, 6.833, 13.04], [3.459, 10.0, 9.038], [0.082, 4.911, 14.348], [0.466, 3.497, 7.066], [2.461, 7.602, 9.018], [0.295, 3.563, 15.254], [6.526, 1.433, 5.975], [2.961, 4.448, 15.441], [8.234, 2.994, 7.728], [7.483, 9.356, 11.021], [9.153, 5.465, 6.999], [5.36, 5.463, 12.375], [7.492, 0.163, 13.615], [6.089, 9.77, 7.209], [7.679, 0.141, 11.98], [3.122, 0.24, 13.109], [8.081, 5.749, 9.317], [9.825, 8.122, 12.392], [0.325, 1.365, 10.804], [5.876, 3.805, 6.589], [8.419, 2.839, 13.345], [0.255, 6.756, 12.277], [6.112, 5.925, 11.024], [0.973, 2.89, 10.914], [10.291, 7.312, 8.312], [7.688, 7.738, 7.787], [4.943, 3.433, 7.9], [8.936, 0.688, 14.167], [8.811, 6.591, 8.119], [9.366, 3.856, 6.846], [3.839, 0.305, 6.545], [3.673, 8.2, 11.138], [5.399, 0.698, 6.941], [2.375, 2.675, 11.64], [8.683, 5.359, 12.61], [6.381, 4.597, 13.373], [2.863, 5.952, 15.928], [10.283, 5.27, 12.771], [7.741, 4.064, 12.579], [5.242, 8.067, 8.999], [7.416, 3.73, 11.016], [9.79, 1.708, 18.4], [3.756, 8.474, 9.57], [8.5, 3.417, 5.457], [6.584, 8.789, 8.376], [3.876, 1.785, 13.387], [2.707, 4.211, 13.833], [1.533, 9.385, 7.396], [3.312, 3.668, 7.689], [7.314, 9.8, 9.425], [7.122, 9.224, 14.233], [0.505, 9.265, 9.789], [5.182, 1.82, 8.132], [0.864, 10.307, 11.067], [6.35, 1.178, 14.084], [3.361, 3.245, 12.73], [1.046, 8.33, 8.575], [0.184, 9.493, 12.284], [8.421, 9.708, 23.009], [4.923, 0.644, 24.536], [1.492, 9.374, 20.736], [3.465, 7.574, 16.942], [2.657, 8.914, 15.77], [5.226, 1.884, 15.483], [8.35, 9.473, 20.917], [4.889, 9.414, 20.803], [10.139, 2.776, 20.488], [10.168, 5.576, 22.727], [1.417, 4.457, 23.013], [3.171, 0.32, 22.724], [3.169, 5.567, 22.718], [3.445, 9.215, 18.601], [10.171, 0.325, 22.716], [8.449, 4.196, 20.864], [1.495, 5.441, 19.336], [6.671, 7.043, 24.109], [1.419, 0.642, 24.537], [2.921, 4.063, 18.968], [4.879, 0.213, 18.828], [1.416, 3.084, 24.487], [1.705, 3.594, 16.05], [6.835, 1.451, 18.502], [4.916, 3.086, 24.491], [8.478, 5.522, 19.016], [3.169, 3.042, 22.531], [6.43, 6.093, 19.465], [6.759, 2.793, 20.46], [8.418, 5.896, 24.543], [8.088, 5.824, 17.209], [1.256, 4.161, 20.928], [1.47, 6.85, 20.816], [4.907, 0.576, 16.831], [10.17, 8.299, 22.53], [6.67, 8.297, 22.526], [6.62, 8.065, 20.428], [10.171, 7.046, 24.115], [4.92, 5.894, 24.532], [5.213, 4.419, 20.766], [10.171, 3.049, 22.529], [9.979, 9.429, 18.894], [3.171, 7.041, 24.106], [3.17, 8.293, 22.522], [10.172, 1.792, 24.111], [6.672, 0.324, 22.719], [6.671, 1.79, 24.114], [3.069, 2.674, 20.28], [8.418, 1.586, 20.626], [8.421, 0.642, 24.537], [1.42, 9.707, 23.008], [3.17, 1.79, 24.115], [10.245, 8.017, 20.386], [5.042, 1.764, 20.397], [8.42, 8.338, 24.482], [3.129, 8.112, 20.38], [4.919, 8.335, 24.48], [8.422, 3.084, 24.485], [4.92, 4.453, 23.012], [6.671, 5.572, 22.721], [8.42, 4.459, 23.014], [1.301, 0.203, 16.56], [6.725, 9.411, 18.904], [8.422, 7.056, 20.451], [1.422, 8.336, 24.481], [4.922, 9.707, 23.008], [5.294, 7.173, 16.818], [8.382, 0.071, 19.229], [1.422, 5.895, 24.538], [1.256, 1.659, 20.376], [6.665, 3.045, 22.534], [2.842, 6.806, 18.734], [4.278, 9.591, 13.223], [9.157, 8.096, 13.842], [1.407, 0.134, 18.644], [0.088, 2.341, 14.216], [6.426, 5.611, 15.963], [7.248, 3.688, 18.648], [10.226, 3.967, 18.714], [6.962, 2.657, 17.784], [2.127, 0.216, 14.347], [7.833, 8.028, 14.257], [9.939, 2.934, 17.782], [9.747, 3.234, 16.479], [4.422, 3.782, 15.703], [10.31, 6.533, 18.918], [9.323, 1.944, 13.896], [3.221, 1.328, 18.806], [2.002, 10.099, 15.599], [4.79, 6.818, 20.804], [7.263, 6.902, 14.598], [5.423, 5.703, 20.295]]}, "structure_after_r2SCAN": {"cell_angstrom": [10.5, 10.5, 30.0], "elements": "O O Si O Si Si Si O O O O Si O O O O O O O Si O Si O Si O Si Si O O Si O Si O O O O O Si O O Si O Si Si O O Si O O O O Si Si O O O Si O Si O O O O O O O O Si O Si Si O Hf O O Hf O Hf O O Hf O Hf O O O O O Hf Hf O O Hf O O O O Hf O O Hf O O O O O O O Hf Hf O O O O Hf O Hf O Hf Hf O O Hf Hf Hf O O Hf O O Hf O Hf O O O O Hf O Hf O O O O O O Sm O Sm O O B O B B O O O B O B O O B", "tags": "01110001101101101001010101101101101111000100010111111011000110001001110122111111122221211221121121211211112212212122222112221121222221112211212111111111111111111111", "positions_angstrom": [[1.367, 3.552, 9.488], [0.2, 4.063, 11.743], [6.86, 4.901, 9.996], [4.327, 4.287, 11.985], [2.68, 0.043, 7.692], [1.785, 3.06, 7.991], [7.221, 2.867, 6.376], [2.405, 0.068, 11.603], [8.686, 8.285, 11.199], [1.906, 1.447, 7.924], [6.157, 8.677, 11.606], [4.768, 8.342, 12.326], [5.672, 4.278, 9.08], [6.691, 2.91, 16.44], [4.785, 6.852, 13.041], [3.459, 10.0, 9.038], [0.048, 5.028, 14.296], [0.466, 3.497, 7.066], [2.461, 7.602, 9.018], [0.234, 3.718, 15.25], [6.526, 1.433, 5.975], [2.93, 4.51, 15.436], [8.234, 2.994, 7.728], [7.49, 9.377, 11.022], [9.153, 5.465, 6.999], [5.356, 5.479, 12.37], [7.551, 0.214, 13.605], [6.089, 9.77, 7.209], [7.716, 0.166, 11.97], [3.128, 0.267, 13.051], [8.081, 5.749, 9.317], [9.841, 8.143, 12.362], [0.324, 1.377, 10.791], [5.876, 3.805, 6.589], [8.444, 2.885, 13.336], [0.264, 6.785, 12.19], [6.098, 5.928, 11.011], [0.964, 2.9, 10.911], [10.291, 7.312, 8.312], [7.688, 7.738, 7.787], [4.943, 3.433, 7.9], [8.989, 0.749, 14.16], [8.811, 6.591, 8.119], [9.366, 3.856, 6.846], [3.839, 0.305, 6.545], [3.686, 8.203, 11.136], [5.399, 0.698, 6.941], [2.359, 2.685, 11.65], [8.669, 5.395, 12.535], [6.38, 4.608, 13.351], [3.031, 6.039, 15.864], [10.267, 5.318, 12.706], [7.742, 4.086, 12.562], [5.242, 8.067, 8.999], [7.408, 3.728, 11.005], [9.635, 1.897, 18.34], [3.756, 8.474, 9.57], [8.5, 3.417, 5.457], [6.584, 8.789, 8.376], [3.894, 1.804, 13.363], [2.644, 4.203, 13.844], [1.533, 9.385, 7.396], [3.312, 3.668, 7.689], [7.314, 9.8, 9.425], [7.207, 9.278, 14.237], [0.505, 9.265, 9.789], [5.182, 1.82, 8.132], [0.868, 10.322, 11.05], [6.395, 1.213, 14.07], [3.337, 3.264, 12.74], [1.046, 8.33, 8.575], [0.189, 9.52, 12.272], [8.284, 9.91, 22.978], [4.786, 0.846, 24.505], [1.359, 9.558, 20.701], [3.38, 7.74, 16.913], [2.434, 9.018, 15.769], [5.227, 1.925, 15.437], [8.199, 9.677, 20.894], [4.75, 9.618, 20.766], [10.01, 2.961, 20.464], [10.031, 5.778, 22.696], [1.279, 4.659, 22.982], [3.034, 0.522, 22.693], [3.032, 5.77, 22.687], [3.33, 9.402, 18.559], [10.034, 0.527, 22.685], [8.313, 4.388, 20.833], [1.368, 5.632, 19.32], [6.533, 7.246, 24.078], [1.281, 0.844, 24.506], [2.808, 4.265, 18.949], [4.766, 0.39, 18.824], [1.279, 3.286, 24.456], [1.608, 3.821, 16.106], [6.683, 1.637, 18.51], [4.778, 3.288, 24.46], [8.358, 5.715, 19.007], [3.031, 3.244, 22.5], [6.306, 6.281, 19.448], [6.627, 2.983, 20.434], [8.28, 6.098, 24.512], [7.994, 6.065, 17.212], [1.115, 4.359, 20.899], [1.364, 7.034, 20.795], [4.832, 0.662, 16.79], [10.032, 8.501, 22.499], [6.532, 8.499, 22.495], [6.495, 8.257, 20.404], [10.033, 7.248, 24.084], [4.783, 6.096, 24.501], [5.084, 4.618, 20.74], [10.034, 3.251, 22.498], [9.822, 9.597, 18.873], [3.034, 7.243, 24.075], [3.033, 8.496, 22.491], [10.034, 1.994, 24.08], [6.534, 0.527, 22.688], [6.534, 1.992, 24.083], [2.946, 2.866, 20.247], [8.291, 1.782, 20.6], [8.284, 0.845, 24.506], [1.283, 9.91, 22.977], [3.033, 1.993, 24.084], [10.129, 8.206, 20.363], [4.915, 1.957, 20.409], [8.282, 8.54, 24.451], [2.997, 8.306, 20.346], [4.782, 8.538, 24.449], [8.285, 3.286, 24.453], [4.782, 4.655, 22.981], [6.534, 5.774, 22.69], [8.283, 4.662, 22.983], [1.124, 0.428, 16.366], [6.602, 9.591, 18.883], [8.297, 7.261, 20.43], [1.285, 8.538, 24.45], [4.784, 9.909, 22.977], [5.235, 7.503, 16.847], [8.245, 0.249, 19.203], [1.285, 6.097, 24.507], [1.132, 1.863, 20.317], [6.528, 3.248, 22.502], [2.707, 6.996, 18.683], [4.274, 9.613, 13.214], [9.196, 8.076, 13.822], [1.289, 0.31, 18.511], [0.101, 2.45, 14.257], [6.264, 5.769, 15.99], [7.124, 3.871, 18.593], [10.08, 4.152, 18.682], [6.853, 2.813, 17.76], [2.068, 0.26, 14.222], [7.866, 8.056, 14.226], [9.796, 3.129, 17.743], [9.638, 3.443, 16.437], [4.337, 3.756, 15.7], [10.19, 6.721, 18.913], [9.356, 2.016, 13.91], [3.147, 1.549, 18.752], [1.844, 10.222, 15.492], [4.645, 7.012, 20.763], [7.226, 6.947, 14.515], [5.29, 5.898, 20.271]]}, "notes_on_the_results": {"known_limit": "Where our DFT code holds a lanthanide's 4f shell in the core, it uses pslibrary's PAW files with an added f projector. That projector was set by agreement with VASP, so a repeat in VASP isn't wholly independent. "}, "run_times": ["melt and quench of 2 cells with the learned potential PET-MAD, 64 runs (164 atoms): 2,184 to 7,458 s each on 4 vCPUs (AMD EPYC, Intel Xeon).", "r²SCAN relaxation in our DFT code, 128 runs (164 atoms): 127 to 865 s each on 16 vCPUs (AMD EPYC, Intel Xeon).", "HSE06 single point in our DFT code, 4 runs (164 atoms): 640 to 742 s each on 16 vCPUs (AMD EPYC, Intel Xeon)."]}